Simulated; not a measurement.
{"formula": "CsCu2Br3", "space_group": "Cmcm", "property": "relaxed structure and formation energy", "method": {"name": "r²SCAN+rVV10", "program": "dft", "known_error": "On compounds with a large volume per atom in our tests, it missed measured formation enthalpies by 0.06 eV per atom and volumes by 1.7% on average. Its competing phases and elements may have used any of our builds. Put on one zero, their energies agreed within 0.13 meV per atom in nine of ten, but about one magnetic run in fifty ended in another state."}, "notes": ["The hull is built from a list of measured and predicted phases of these elements, in the same method. Most of those were relaxed by a learned potential and then loosely by DFT, which in a few left the potential's cell as it was.", "In our tests the cohesive energies of 22 transition metals missed by 0.4 eV per atom on average, and a compound carries its elements' errors in proportion.", "A label such as Br1 counts that element's sites, in the structure's order.", "The formation energy is relative to bcc Cs, fcc Cu and solid Br₂.", "Our list of phases has no other structure of this formula, so none was compared.", "r²SCAN binds monovalent Cu in halides too weakly against divalent Cu and the metal, by 0.3 to 0.5 eV for each Cu atom in our tests against measurement. So it makes the real CuCl, CuBr and CuI unstable, and halides with less Cu too stable.", "r²SCAN+rVV10 puts Cu's and Ag's filled d levels too high, so such a compound's gap is typically 1 to 2 eV too narrow, and can close."], "caution": "Some of these results are doubtful; see the notes after them.", "structure": {"cell": {"a": 9.556, "b": 12.222, "c": 5.733}, "sites": [["Cs", "4c", 0, 0.1679, 0.25], ["Cu", "8e", 0.365, 0, 0], ["Br", "4c", 0, 0.6316, 0.25], ["Br", "8g", 0.2201, 0.8839, 0.25]], "relaxed_in": "r²SCAN+rVV10", "before_relaxation": {"source": "a measured one from the Crystallography Open Database", "space_group": "Cmcm", "cell": {"a": 9.871, "b": 12.348, "c": 5.813}, "sites": [["Cs", "4c", 0, 0.178, 0.25], ["Cu", "8e", 0.344, 0, 0], ["Br", "4c", 0, 0.6181, 0.25], ["Br", "8g", 0.2146, 0.8814, 0.25]]}}, "values": {"formation_energy_eV_per_atom": -0.932, "energy_above_hull_meV_per_atom": 1, "cohesive_energy_eV_per_atom": 3.18, "band_gap_eV": 1.88, "gap_is_direct": true, "least_direct_gap_eV": 1.88, "density_g_per_cm3": 4.96, "volume_Å3_per_atom": 27.9, "magnetic_order": "none", "dimensions_of_bonding": 3, "is_polar": false, "nearest_neighbours_Å": {"Cu–Br": 2.45, "Cs–Br": 3.61}, "neighbours": {"Cs": "10 Br at 3.61 to 4.06 Å [2 more Br at 4.80 Å]", "Cu": "4 Br (2 at 2.45 and 2 at 2.51 Å) and 3 Cu (1 at 2.58 and 2 at 2.87 Å) [CuBr₄ tetrahedron, angles 105 to 118°]", "Br1": "4 Cu at 2.51 Å and 2 Cs at 3.77 Å", "Br2": "2 Cu at 2.45 Å (72° apart) and 4 Cs (2 at 3.61, 1 at 3.76 and 1 at 4.06 Å)"}, "lowest_mixture_of_other_formulas": [{"formula": "CsCu2Br4", "space_group": "I4/m", "share_of_atoms": 0.667, "formation_energy_eV_per_atom": -0.904, "structure_is_from": "Alexandria"}, {"formula": "Cs3Cu2Br5", "space_group": "Pnma", "share_of_atoms": 0.238, "formation_energy_eV_per_atom": -1.389, "structure_is_from": "the Materials Project"}, {"formula": "Cu", "share_of_atoms": 0.095}], "energy_above_that_mixture_meV_per_atom": 1}, "measured": ["Measured at an unlisted temperature: a = 9.871 Å, b = 12.348 Å and c = 5.813 Å (Jiang et al., RSC Advances, 2023; COD 7246303). The relaxed volume is 5.5% smaller. In the measured cell, the relaxed fractional coordinates put every atom within 0.21 Å of its measured place.", "The measured melting point is 624 K (quoted by Roccanova et al., 2019).", "Measured: optical gap 3.89 eV (powder, photoluminescence excitation peak at room temperature).", "Measured: volume 29.52 Å³/atom (diffraction)."], "notes_on_the_results": {"notes": ["DFT reaches this structure both by itself and after a learned potential has taken the relaxation's first steps. Its relaxation looked for no distortion of lower symmetry, except any that an order of spins or orbitals brings. A separate calculation of its harmonic phonons, in the same method, gave an imaginary mode. That may mean that the crystal would distort at 0 K. These values are for the structure as given.", "Its volume ends 5% smaller than in the measured structure from which it began, which is beyond the usual error.", "Through its 4 Br, Cu shares edges with 3 Cu, and corners with 2 Cu (Cu–Br–Cu 100°). That count leaves out Cs.", "No moments survive from a start with parallel spins.", "The band gap is direct, at Γ."]}, "run_times": {"relaxation_and_ground_state": ["r²SCAN+rVV10 single point, 3 runs (12 atoms): from 9 s to 14 s (both of those: 32 k-points, spin-polarised) on 4 vCPUs, summing to 34 s.", "r²SCAN+rVV10 relaxation, 2 runs (12 atoms): 11 s (32 k-points, 6 steps) and 33 s (16 k-points, 7 steps) on 4 vCPUs (Intel Xeon).", "r²SCAN+rVV10 single point with band energies, 2 runs (12 atoms, 32 k-points): 10 s (bands at 4 k-points) and 27 s (bands at 55 k-points) on 4 vCPUs (Intel Xeon).", "Together these used 7.7 vCPU-minutes."]}}